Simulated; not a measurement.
{"formula": "RbGe3As3", "space_group": "Pnma", "property": "orbital make-up of the electronic states", "method": {"name": "r²SCAN+rVV10, with Löwdin's projections of the states", "program": "our DFT code", "known_error": "In our tests on 61 crystals, our DFT code and VASP agreed within 0.05 eV on a centre and 1 point on a share nine times in ten, but another choice of orbitals often changes a share by 10 to 60% of itself, and typically moves a centre by 0.1 eV, or by 0.3 for an early metal's d and 0.7 for a metal's p."}, "notes": ["Our DFT code projects the states on free atoms' orbitals, made orthogonal by Löwdin's method, and our own script averages over energy, so counts and shares are approximate.", "A shell's centre is the mean energy of the middle 80% of its filled states, over all its element's atoms, and its marks are the means around their 10% and 90% points. Its count includes its share of the bonds, so a formally empty shell has one too.", "Energies are from the valence-band top, and states are counted down to −17 eV. A shell may have gaps between its marks, so its centre is a mean and needn't be a level. Weight in a distant band can pull a mark far out, and the centre too.", "The shares of the highest filled and the lowest empty state are means over any states that are degenerate with them. Those within 0.3 eV can differ, since a flatter band nearby can outweigh that state.", "The rest of the states lies in shells that aren't named, such as most elements' outer s, or in no orbital, as between the atoms. Most metals' empty p shells aren't projected on, so their neighbours' counts and shares take in part of that weight.", "These states are calculated without spin–orbit coupling, which would split Rb 4p."], "caution": "The crystal's structure or ground state is in some doubt; see the notes after the results.", "structure": {"cell": {"a": 9.999, "b": 3.823, "c": 19.118}, "sites": [["Rb", "4c", 0.2265, 0.25, 0.0424], ["Ge", "4c", 0.0181, 0.25, 0.6336], ["Ge", "4c", 0.311, 0.25, 0.342], ["Ge", "4c", 0.4117, 0.25, 0.7446], ["As", "4c", 0.0409, 0.25, 0.8663], ["As", "4c", 0.1156, 0.25, 0.4164], ["As", "4c", 0.2406, 0.25, 0.2209]], "relaxed_in": "r²SCAN+rVV10", "starting_structure": "a calculated one from the Materials Project"}, "values": {"filled_shells": {"Rb 4p": {"electrons_per_atom": 6.0, "centre_eV": -12.11, "lower_mark_eV": -12.5, "upper_mark_eV": -11.7}, "Ge 4s": {"electrons_per_atom": 1.5, "centre_eV": -8.46, "lower_mark_eV": -12.8, "upper_mark_eV": -3.4}, "Ge 4p": {"electrons_per_atom": 2.5, "centre_eV": null, "lower_mark_eV": null, "upper_mark_eV": -1.1}, "As 4s": {"electrons_per_atom": 1.6, "centre_eV": -10.74, "lower_mark_eV": -13.1, "upper_mark_eV": -5.1}, "As 4p": {"electrons_per_atom": 3.6, "centre_eV": -3.1, "lower_mark_eV": -7.6, "upper_mark_eV": -1.2}}, "shares_within_0.3_eV_of_the_valence_band_top_percent": {"As 4p": 41, "Ge 4p": 41, "Ge 4s": 11, "As 4s": 3, "the rest": 4}, "shares_within_0.3_eV_of_the_conduction_band_bottom_percent": {"As 4p": 39, "Ge 4s": 22, "Ge 4p": 21, "As 4s": 6, "the rest": 13}, "shares_of_the_highest_filled_state_percent": {"As 4p": 43, "Ge 4p": 41, "Ge 4s": 11, "As 4s": 2, "the rest": 3}, "shares_of_the_lowest_empty_state_percent": {"Ge 4p": 35, "As 4p": 28, "Ge 4s": 16, "As 4s": 9, "the rest": 12}}, "ground_state": {"method": "r²SCAN+rVV10", "program": "our DFT code", "energy_above_hull_meV_per_atom": 0, "magnetic_order": "none"}, "notes_on_the_results": {"notes": ["Part of Ge 4p lies far down, among the s bands, which pull its lower mark down to −11.1 eV, and can pull its centre too, which comes out at −3.94 eV, so neither is given as a value.", "The highest energy at which Rb 4p holds most of the states is −11.85 eV, with no empty range between that and the next filled states.", "The remaining notes are on the crystal's structure and ground state.", "At its size, the gap in r²SCAN+rVV10 is typically 20 to 40% too narrow, by our tests, and can be under half the real one."]}, "run_times": {"this_property": ["Our DFT code, r²SCAN+rVV10 single point with density of states (28 atoms, 63 k-points, 270-point k-mesh for the density of states): 1.8 min on 16 vCPUs (AMD EPYC)."]}}